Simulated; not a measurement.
{"formula": "Li2Tl2MgF6", "space_group": "R-3m", "property": "refractive index and optical absorption", "method": {"name": "r²SCAN by independent particles, moved to HSE06's gap, without excitons, local fields, phonons or spin–orbit coupling", "program": "dft", "known_error": "In our tests on 54 crystals with direct gaps over 1.2 eV, it missed the refractive index measured below the gap by 3% on average, while Abbe numbers were about a quarter too high, and absorption near the edge was often only half the measured."}, "notes": ["The onsets share the error of HSE06's gap. In our tests on ten halides of Tl or Pb, HSE06 without spin–orbit coupling missed the measured gap by 0.3 eV on average, either way.", "In our tests on five halides of Tl or Pb, HSE06's gap with the coupling was 0.4 to 1.0 eV narrower than the measured one.", "Coordinates of k are in the reciprocal axes of the conventional cell.", "The remaining notes are on the crystal's structure and ground state.", "Without spin–orbit coupling, the gap in r²SCAN of a halide of Tl or Pb is typically about 10% too narrow.", "With spin–orbit coupling a gap in r²SCAN is usually too narrow, so it needn't be nearer the real one than the gap without."], "caution": "Some of these results are doubtful; see the notes after them.", "structure": {"cell": {"a": 5.837, "c": 16}, "sites": [["Li", "6c", 0, 0, 0.4065], ["Tl", "6c", 0, 0, 0.2153], ["Mg", "3a", 0, 0, 0], ["F", "18h", 0.1575, 0.8425, 0.0758]], "relaxed_in": "r²SCAN", "starting_structure": "a calculated one from the Alexandria database"}, "values": {"refractive_index_at_long_wavelengths": 1.7, "electronic_permittivity": 2.88, "refractive_index_at_589_nm": 1.73, "refractive_index_at_589_nm_by_polarisation": {"across c": 1.72, "along c": 1.75}, "birefringence_at_long_wavelengths": 0.025, "birefringence_at_589_nm": 0.027, "abbe_number": 33, "onset_of_direct_absorption_at_1_per_μm_eV": 5.59, "onset_above_band_gap_eV": 0.0, "onset_of_direct_absorption_at_10_per_μm_eV": 5.66, "direct_absorption_at_589_nm_per_μm": 0, "efficiency_of_an_ideal_solar_cell_0.5_μm_thick_by_direct_absorption_percent": 0.0}, "ground_state": {"method": "r²SCAN", "program": "dft", "energy_above_hull_meV_per_atom": 71, "magnetic_order": "none"}, "notes_on_the_results": {"notes": ["Every transition is moved up by 0.74 eV, which makes the least direct gap 5.59 eV, as in HSE06. That is also its band gap.", "The transition across r²SCAN's least direct gap, at the zone-boundary point k = (0, 0.5, 1), is allowed: its Kane energy 2|p|²/m is 3.89 eV, as a mean over polarisations.", "Up to 13 eV, the mean ε₂, smoothed by 0.1 eV, has peaks of 4.0 at 7.2 eV, 3.5 at 9.0 eV, 3.0 at 9.5 eV and 1.8 at 10.9 eV.", "Spin–orbit coupling, which is left out, narrows the least direct gap by 0.21 eV, and may move the onsets by as much."]}, "run_times": {"this_property": ["HSE06 single point with band energies, 2 runs (11 atoms, 50 k-points): 7 s (bands at 1 k-point) and 12 s (bands at 2 k-points) on 16 vCPUs.", "r²SCAN single point with independent-particle optics (11 atoms, 100 k-points, 76 bands, k·p interpolation between the k-points): 27 s on 4 vCPUs (Intel Xeon).", "r²SCAN single point with independent-particle optics (11 atoms, 100 k-points, 1 k-point for the optics, 22 empty bands): 9 s on 4 vCPUs (Intel Xeon).", "Together these used 7.5 vCPU-minutes."]}}